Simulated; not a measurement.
{"formula": "B4C", "space_group": "Cm", "property": "Pockels effect", "method": {"name": "r²SCAN perturbation theory for χ⁽²⁾, the Raman tensors, the Born charges and the vibrations at Γ, in a clamped cell at 0 K and at low optical frequency", "program": "The DFT code, with our own scripts for combining those by Veithen, Gonze and Ghosez's formula", "known_error": "In our tests on ten bulk crystals with gaps over 1.5 eV in r²SCAN, a main entry was typically 16% from the measured one and 0.6 to 1.3 times it, but three or four times off against films of AlN and GaN, and other entries were rougher."}, "notes": ["r is in Voigt's notation, with x along a, y along b and z normal to both. Symmetry gives the entries that aren't listed, and all change sign in the inverted crystal.", "Each largest value is over all polarisations of the light and directions of the field. The field's sense, which isn't given, is the one that makes r positive, and its parts' signs follow that.", "A field E changes the refractive index n by −n³rE/2.", "The electrons' and the ions' parts are given for the six largest entries only.", "The remaining notes are on the crystal's structure and ground state.", "The gap in r²SCAN is typically 20 to 30% too narrow, by our tests."], "values": {"largest_r_pm_per_V": 0.23, "largest_n3r_pm_per_V": 4.11, "largest_n3r_over_the_permittivity_along_the_field_pm_per_V": 0.56, "of_the_largest_r": {"light_polarised": "at θ = 83° from z and φ = 0° from x", "field": "at θ = 67° from z and φ = 180° from x", "electrons_part_pm_per_V": 0.13, "ions_part_pm_per_V": 0.1, "clamped_permittivity_along_the_field": 7.37, "vibrations_that_give_most": [{"frequency_cm-1": 1035, "part_pm_per_V": 0.08, "kinetic_energy": "53% on B and 47% on C"}, {"frequency_cm-1": 1095, "part_pm_per_V": -0.04, "kinetic_energy": "60% on B and 40% on C"}]}, "r_pm_per_V": {"r11": 0.21, "r42": 0.16, "r23": 0.13, "r13": -0.08, "r33": 0.08, "r62": -0.07, "r53": -0.07, "r21": -0.05, "r31": 0.02, "r51": 0.0}, "electrons_parts_pm_per_V": {"r11": 0.14, "r42": 0.02, "r23": 0.02, "r13": 0.02, "r33": 0.23, "r62": -0.02}, "ions_parts_pm_per_V": {"r11": 0.07, "r42": 0.14, "r23": 0.1, "r13": -0.09, "r33": -0.15, "r62": -0.05}, "refractive_indices_for_light_polarised": {"at θ = 21° from z and φ = 0° from x": 2.579, "along b": 2.611, "at θ = 69° from z and φ = 180° from x": 2.619}}, "measured": ["Measured on B4C (R-3m): refractive index 3.19 (at 18500 nm).", "Measured on B4C (trigonal, R-3m): refractive index 3.231 (at 589 nm)."], "structure": {"cell": {"a": 8.753, "b": 5.594, "c": 5.045, "beta": 118.8}, "sites": [["B", "2a", 0, 0, 0], ["B", "2a", 0.1852, 0, 0.6568], ["B", "2a", 0.3834, 0, 0.6312], ["B", "2a", 0.6939, 0, 0.8083], ["B", "4b", 0.0249, 0.1625, 0.324], ["B", "4b", 0.1327, 0.2568, 0.1185], ["B", "4b", 0.2509, 0.2543, 0.5141], ["B", "4b", 0.3566, 0.161, 0.304], ["C", "2a", 0.1965, 0, 0.9944], ["C", "2a", 0.5729, 0, 0.9232], ["C", "2a", 0.8177, 0, 0.701]], "relaxed_in": "r²SCAN", "starting_structure": "a calculated one from the Alexandria database"}, "ground_state": {"method": "r²SCAN", "program": "dft", "energy_above_hull_meV_per_atom": 0, "magnetic_order": "none"}, "notes_on_the_results": {"notes": ["The electrons' response keeps r²SCAN's own gap, which is about 3.7 eV on its k-mesh, though a mesh can miss the band edges. The cell is clamped, as above its acoustic resonances, so the part that a piezoelectric strain adds is left out.", "The product n³r is largest for about the same light and field as r.", "The ratio of n³r to the clamped permittivity along the field is largest for about the same light and field as r."]}, "run_times": {"this_property": ["r²SCAN DFPT Raman tensors and χ⁽²⁾ with their ground state (15 atoms, 3×3×3 k-mesh, 8×8×8 k-mesh for the field's response in a reduced basis): 7.8 min on 16 vCPUs (Intel Xeon).", "r²SCAN DFPT Γ-point phonons, permittivity and Born charges with their ground state (15 atoms, 80 k-points, 96-point k-mesh for the field's response in a reduced basis): 5.4 min on 16 vCPUs (AMD EPYC).", "Together these used 3.5 vCPU-hours."]}}